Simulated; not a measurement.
{"material": "amorphous SiO₂/largely crystalline HfO₂ with an oxide layer of 50% Al and 50% Tc", "family": "dipole layers between amorphous silica and largely crystalline hafnia", "design": {"dopant": "Tc", "codopant": "Al", "share": 50}, "added_cations_1e14_per_cm2": {"Al": 3.63, "Tc": 3.63}, "method": "Learned potentials made this structure. NEP89 quenched the two films, and PET-MAD relaxed them, and then, with every mass set to 25 u, melted the middle of the stack at 5000 K, held it at 3200 K for 4.5 ps, cooled it to 1400 K in 9 ps and then to 100 K, and relaxed it. r²SCAN at 500 eV (PAW, Γ point, dipole correction) then relaxed it for up to 12 steps, towards 0.12 eV/Å. Atoms tagged 0 stayed where the potentials put them, and those tagged 2 moved as one body. The undoped stacks' and crystalline oxides' values were calculated beforehand in the DFT code, with the same PAW files. A threshold shift is the vacuum step of a blank, which is the same stack with a layer of HfO₂, less this stack's. In trials with Tc alone, no chain of bonds joined the silica to the hafnia in 8 of 11 cells. The shift of such a cell is that of two separate faces with the oxide between them, and not of a bonded gate stack.", "check_against_measurements": "This method missed its check: for six elements, differences between mean shifts were 0.32 V off, where 0.25 was allowed and predicting no change gives 0.44. That supports a large change's direction, and not its size. The other quantities are unchecked. Measured with Al alone, in other stacks: +40 mV for each 10¹⁴/cm² (Suarez-Segovia et al., IEEE Electron Device Letters), and +0.12 V for 0.56 nm of its oxide (Zheng et al., IEEE Transactions on Electron Devices, 2022). No measured shift was compared for Tc.", "limits": "There is no silicon channel, gate metal or fixed charge, and the layer was put at the interface by hand. The potentials have no explicit long-range electrostatics. PET-MAD's energies favour large dipoles more than r²SCAN's do, so it probably exaggerates differences between layers. The slab's free faces can set its gap. The melt's height is fixed by an assumed volume for each oxide, which the added thickness mostly repeats.", "note": "This is one small glass. Its step scatters from glass to glass by 0.6 to 1.2 V, depending on the layer, so only the mean of many is a prediction. A state's shares are as the DFT code divides it among the atoms, and another division would give other shares.", "zero_of_the_shifts": "The blank only adds HfO₂ to HfO₂, which should shift nothing, yet its vacuum step lies 0.26 ± 0.05 V from that of the stack with no layer, for an unknown cause. So the zero of these shifts is unsure by about that much, and those from the blank were mostly more negative than the measured ones.", "r2SCAN": {"vacuum_step_hafnia_less_silica_eV": -1.019, "slab_gap_eV": 1.067, "highest_filled_state_shares": {"Si": 0.0, "O": 0.95, "Hf": 0.05, "Tc": 0.0, "Al": 0.0}, "lowest_empty_state_shares": {"Si": 0.0, "O": 0.48, "Hf": 0.01, "Tc": 0.49, "Al": 0.01}, "threshold_shift_V": 0.398, "largest_force_left_eV_per_angstrom": 1.576, "dopants": {"Al": {"effective_coordination_number": 4.14, "oxygen_bond_angstrom": 1.776, "share_of_its_oxygens_on_Si": 0.38, "share_of_its_oxygens_on_Hf": 0.44}, "Tc": {"effective_coordination_number": 4.19, "oxygen_bond_angstrom": 1.754, "share_of_its_oxygens_on_Si": 0.11, "share_of_its_oxygens_on_Hf": 0.42}}, "Si_O_Si_bridges": 44, "oxygens_on_one_Si": 8, "O_O_bonds": 0}, "structure_from_the_learned_potentials": {"cell_angstrom": [10.5, 10.5, 31.0], "elements": "Si O O Si Si O O O O Si O O O Si O Si O Si O O O O Si O Si Si Si Si O O Si O O O Si Si Si Si O O O O Si O O O Si O O O O O O O O Si O O O O O O O O O Si O Si O Si O Si O O O Hf O O Hf O Hf Hf Hf O O Hf Hf O Hf O O O Hf O Hf O O O O O Hf Hf O O Hf O Hf O O O O O O Hf Hf O O Hf O O O O O Hf O Hf O O O Hf O Hf O O O Hf Hf O O Hf O O O O O O O O Tc Al Tc O O O O O O O O O Tc Tc Al O O O O O Al O Al O", "tags": "0111101011101010110111000111001100110100100001010011111111011110001000012122112121212112222112111121222122111121111221221211222222122112121121211111111111111111111111111111", "positions_angstrom": [[6.169, 8.598, 8.764], [0.589, 0.352, 11.846], [9.5, 3.07, 10.134], [9.735, 10.144, 11.271], [6.162, 5.01, 15.065], [3.147, 6.063, 7.005], [2.113, 5.652, 11.868], [7.966, 6.501, 6.262], [5.588, 8.145, 10.217], [9.448, 6.141, 11.801], [6.997, 3.606, 11.121], [3.481, 0.656, 8.425], [6.368, 4.361, 13.588], [1.668, 5.991, 7.695], [6.657, 8.138, 12.815], [1.436, 3.488, 6.396], [2.419, 9.875, 13.363], [1.772, 0.798, 12.839], [7.749, 8.847, 8.956], [0.157, 3.315, 16.05], [4.97, 1.354, 10.403], [1.816, 8.128, 11.394], [9.06, 3.06, 6.742], [9.16, 4.525, 7.386], [2.323, 1.757, 8.612], [8.566, 3.3, 11.474], [5.898, 4.41, 12.023], [1.519, 6.666, 10.723], [2.502, 4.258, 5.383], [5.231, 5.897, 5.605], [8.806, 7.846, 9.714], [8.999, 4.674, 12.198], [0.892, 1.212, 9.134], [1.892, 6.64, 9.175], [5.588, 7.571, 11.753], [1.304, 3.185, 14.955], [6.396, 6.218, 6.749], [2.658, 8.356, 12.786], [6.425, 4.864, 7.686], [9.197, 1.808, 7.775], [9.367, 0.754, 15.2], [5.918, 7.503, 7.605], [6.14, 3.351, 7.109], [2.119, 2.193, 7.06], [5.834, 2.175, 8.179], [2.929, 2.834, 9.692], [3.899, 4.96, 6.032], [4.175, 8.033, 12.415], [10.445, 3.09, 5.801], [4.702, 3.563, 6.36], [2.175, 7.255, 13.915], [2.85, 1.632, 12.006], [0.019, 6.115, 10.608], [7.068, 4.396, 16.238], [5.635, 5.947, 11.617], [3.838, 2.38, 10.985], [4.511, 3.603, 11.773], [9.082, 0.611, 10.141], [7.493, 2.953, 6.227], [1.398, 4.571, 14.112], [8.276, 7.012, 11.053], [9.958, 8.789, 10.381], [1.278, 1.814, 14.047], [9.209, 6.753, 8.593], [0.376, 6.528, 6.775], [5.028, 0.92, 8.843], [8.815, 9.954, 12.582], [9.854, 1.72, 9.257], [5.696, 10.062, 8.343], [9.309, 6.097, 7.145], [1.32, 4.409, 7.756], [1.372, 5.963, 13.315], [7.338, 10.009, 23.799], [5.451, 8.167, 18.056], [2.085, 2.273, 25.565], [5.589, 3.645, 24.09], [7.275, 3.125, 20.022], [3.582, 8.47, 19.788], [3.84, 6.228, 25.192], [2.155, 8.585, 22.014], [2.088, 3.643, 24.092], [9.312, 9.671, 20.225], [9.088, 8.895, 24.092], [8.901, 0.8, 21.338], [5.591, 5.083, 25.616], [0.338, 1.951, 21.426], [0.301, 7.008, 21.507], [7.337, 7.483, 23.608], [0.34, 6.23, 25.192], [0.336, 7.482, 23.608], [9.088, 7.524, 25.566], [5.773, 6.058, 21.429], [7.233, 1.943, 21.579], [5.59, 10.333, 25.615], [9.001, 4.482, 20.172], [3.844, 3.183, 20.09], [8.834, 6.113, 21.447], [9.177, 3.336, 21.917], [2.085, 7.523, 25.567], [3.649, 0.387, 19.735], [2.088, 8.894, 24.094], [7.34, 6.23, 25.192], [3.833, 7.482, 23.609], [5.664, 0.816, 21.449], [0.338, 0.98, 25.19], [0.338, 10.007, 23.802], [2.045, 9.79, 20.459], [2.142, 6.106, 21.72], [1.915, 3.372, 21.904], [3.02, 6.129, 16.876], [0.334, 2.231, 23.606], [0.418, 8.406, 20.046], [0.329, 5.545, 20.093], [5.549, 4.489, 20.13], [7.243, 7.457, 21.475], [9.088, 10.333, 25.616], [3.832, 2.231, 23.606], [2.153, 4.562, 20.26], [0.34, 4.759, 23.803], [2.089, 10.332, 25.616], [0.65, 9.42, 16.298], [5.586, 2.274, 25.561], [6.257, 6.6, 15.128], [3.923, 7.198, 21.427], [2.091, 5.082, 25.617], [3.839, 0.98, 25.19], [9.086, 2.274, 25.561], [3.839, 4.758, 23.802], [5.586, 7.524, 25.564], [9.089, 3.645, 24.09], [2.672, 3.161, 15.888], [7.339, 0.981, 25.189], [3.838, 10.007, 23.802], [2.136, 0.828, 21.78], [8.943, 9.935, 17.997], [5.588, 8.895, 24.091], [3.956, 1.808, 21.488], [7.334, 2.234, 23.605], [5.572, 3.391, 21.97], [7.458, 8.374, 17.584], [9.09, 5.083, 25.616], [9.103, 8.622, 21.963], [7.339, 4.76, 23.8], [3.836, 5.71, 19.955], [5.155, 9.272, 14.935], [5.05, 0.16, 12.547], [1.966, 4.094, 18.128], [0.304, 1.354, 17.492], [10.013, 0.074, 16.668], [6.62, 8.157, 14.535], [4.546, 9.677, 18.525], [0.439, 0.418, 19.966], [3.582, 9.963, 17.197], [7.669, 8.53, 19.753], [4.73, 4.175, 17.96], [5.937, 0.156, 18.436], [10.344, 6.574, 13.107], [8.756, 2.188, 12.601], [7.629, 8.981, 15.719], [5.546, 8.512, 21.971], [5.277, 0.35, 14.181], [3.462, 4.527, 16.857], [8.489, 0.827, 13.572], [4.59, 4.63, 15.41], [9.285, 4.218, 18.126], [0.273, 3.06, 19.75], [7.201, 5.41, 19.192], [6.912, 0.985, 14.388], [0.312, 3.365, 17.836], [4.159, 1.421, 14.81], [7.929, 5.16, 17.535], [8.419, 6.805, 17.285]]}, "structure_after_r2SCAN": {"cell_angstrom": [10.5, 10.5, 31.0], "elements": "Si O O Si Si O O O O Si O O O Si O Si O Si O O O O Si O Si Si Si Si O O Si O O O Si Si Si Si O O O O Si O O O Si O O O O O O O O Si O O O O O O O O O Si O Si O Si O Si O O O Hf O O Hf O Hf Hf Hf O O Hf Hf O Hf O O O Hf O Hf O O O O O Hf Hf O O Hf O Hf O O O O O O Hf Hf O O Hf O O O O O Hf O Hf O O O Hf O Hf O O O Hf Hf O O Hf O O O O O O O O Tc Al Tc O O O O O O O O O Tc Tc Al O O O O O Al O Al O", "tags": "0111101011101010110111000111001100110100100001010011111111011110001000012122112121212112222112111121222122111121111221221211222222122112121121211111111111111111111111111111", "positions_angstrom": [[6.169, 8.598, 8.764], [0.627, 0.086, 11.728], [9.453, 3.037, 10.156], [9.737, 10.032, 11.134], [6.051, 4.838, 15.186], [3.147, 6.063, 7.005], [2.022, 5.398, 11.837], [7.966, 6.501, 6.262], [5.604, 8.077, 10.215], [9.395, 6.055, 11.738], [6.918, 3.328, 11.269], [3.481, 0.656, 8.425], [6.183, 4.449, 13.624], [1.668, 5.991, 7.695], [6.654, 7.729, 12.801], [1.436, 3.488, 6.396], [2.439, 9.597, 13.321], [1.81, 0.492, 12.713], [7.749, 8.847, 8.956], [0.155, 2.61, 15.908], [5.016, 1.305, 10.41], [1.767, 7.892, 11.434], [9.06, 3.06, 6.742], [9.16, 4.525, 7.386], [2.323, 1.757, 8.612], [8.533, 3.204, 11.512], [5.824, 4.264, 12.042], [1.473, 6.467, 10.704], [2.502, 4.258, 5.383], [5.231, 5.897, 5.605], [8.796, 7.835, 9.675], [8.8, 4.654, 12.161], [0.892, 1.212, 9.134], [1.892, 6.64, 9.175], [5.569, 7.334, 11.671], [1.212, 2.839, 14.764], [6.396, 6.218, 6.749], [2.649, 8.06, 12.794], [6.425, 4.864, 7.686], [9.197, 1.808, 7.775], [9.286, 0.089, 14.904], [5.918, 7.503, 7.605], [6.14, 3.351, 7.109], [2.119, 2.193, 7.06], [5.834, 2.175, 8.179], [2.934, 2.798, 9.728], [3.899, 4.96, 6.032], [4.164, 7.727, 12.395], [10.445, 3.09, 5.801], [4.702, 3.563, 6.36], [2.165, 6.941, 13.908], [2.918, 1.312, 11.914], [-0.025, 5.913, 10.56], [6.925, 3.943, 16.164], [5.625, 5.73, 11.392], [3.828, 2.254, 10.996], [4.431, 3.442, 11.891], [9.094, 0.566, 10.076], [7.493, 2.953, 6.227], [1.118, 4.306, 14.059], [8.296, 7.013, 11.013], [10.023, 8.716, 10.235], [1.237, 1.529, 13.817], [9.209, 6.753, 8.593], [0.376, 6.528, 6.775], [5.028, 0.92, 8.843], [8.706, 9.834, 12.353], [9.854, 1.72, 9.257], [5.696, 10.062, 8.343], [9.309, 6.097, 7.145], [1.32, 4.409, 7.756], [1.276, 5.712, 13.285], [7.257, 8.569, 23.534], [5.37, 6.738, 17.993], [2.003, 0.834, 25.3], [5.508, 2.205, 23.824], [7.194, 1.894, 19.78], [3.499, 7.133, 19.582], [3.759, 4.789, 24.927], [2.034, 7.201, 21.733], [2.007, 2.204, 23.827], [9.23, 8.352, 19.94], [9.006, 7.455, 23.827], [8.813, -0.534, 21.064], [5.51, 3.644, 25.35], [0.269, 0.586, 21.153], [0.243, 5.714, 21.26], [7.256, 6.043, 23.343], [0.259, 4.79, 24.927], [0.254, 6.042, 23.342], [9.007, 6.085, 25.3], [5.652, 4.652, 21.297], [7.145, 0.591, 21.281], [5.509, 8.894, 25.35], [8.945, 3.193, 20.031], [3.779, 1.854, 19.795], [8.818, 4.748, 21.333], [9.107, 1.944, 21.667], [2.004, 6.084, 25.302], [3.534, -0.959, 19.287], [2.006, 7.454, 23.828], [7.259, 4.79, 24.926], [3.752, 6.042, 23.344], [5.578, -0.531, 21.05], [0.257, -0.459, 24.925], [0.257, 8.568, 23.536], [1.95, 8.428, 20.167], [2.046, 4.722, 21.532], [1.87, 1.956, 21.651], [2.699, 5.356, 17.397], [0.253, 0.792, 23.34], [0.343, 7.095, 19.761], [0.262, 4.266, 19.854], [5.467, 3.183, 19.929], [7.171, 6.023, 21.146], [9.007, 8.893, 25.35], [3.751, 0.792, 23.341], [2.06, 3.24, 20.087], [0.259, 3.319, 23.537], [2.008, 8.893, 25.351], [0.313, 8.604, 15.963], [5.504, 0.835, 25.296], [6.463, 6.435, 15.444], [3.841, 5.85, 21.218], [2.01, 3.642, 25.352], [3.758, -0.459, 24.925], [9.004, 0.835, 25.296], [3.758, 3.318, 23.537], [5.505, 6.085, 25.298], [9.008, 2.206, 23.824], [2.695, 2.88, 15.5], [7.258, -0.458, 24.923], [3.756, 8.568, 23.537], [2.099, -0.558, 21.479], [8.777, 8.842, 17.893], [5.507, 7.456, 23.826], [3.882, 0.474, 21.206], [7.253, 0.794, 23.34], [5.468, 1.984, 21.706], [7.31, 7.332, 17.409], [9.008, 3.644, 25.35], [9.025, 7.249, 21.674], [7.258, 3.321, 23.534], [3.744, 4.386, 19.783], [5.465, 9.06, 14.905], [5.105, -0.239, 12.44], [1.922, 2.943, 17.923], [-0.218, 0.41, 17.274], [9.563, -0.886, 16.347], [6.768, 7.869, 14.477], [4.423, 8.27, 18.226], [0.373, -0.886, 19.696], [3.436, 8.282, 16.872], [7.531, 7.275, 19.512], [4.679, 3.189, 17.737], [5.832, -1.284, 17.895], [10.3, 6.435, 13.055], [8.912, 2.128, 12.633], [7.973, 8.475, 15.663], [5.496, 7.111, 21.695], [5.361, 0.088, 14.045], [3.352, 3.884, 16.868], [8.521, 0.677, 13.42], [4.467, 4.696, 15.588], [9.144, 3.093, 17.959], [0.22, 1.81, 19.519], [7.197, 4.356, 19.195], [6.897, 0.936, 14.16], [0.187, 2.248, 17.656], [4.126, 1.025, 14.66], [7.949, 4.3, 17.515], [8.564, 5.918, 17.309]]}, "run_times": ["melt and quench of 2 cells with the learned potential PET-MAD, 64 runs (172 atoms): 3,551 to 6,414 s each on 4 vCPUs (AMD EPYC, Intel Xeon).", "r²SCAN relaxation, 128 runs (172 atoms): 168 to 1,793 s each on 16 vCPUs (AMD EPYC, Intel Xeon).", "HSE06 single point, 2 runs (172 atoms): 1,101 to 1,253 s each on 16 vCPUs (AMD EPYC, Intel Xeon)."]}